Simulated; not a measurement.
{"formula": "CsRbTiO3", "space_group": "C2/c", "property": "electric field gradients and quadrupole couplings", "method": {"name": "r²SCAN", "program": "dft", "known_error": "In our tests on 74 crystals, 83 quadrupole couplings of various elements lay typically 10% from the measured ones, and within 25% four times in five, though small ones can be far off."}, "notes": ["The gradients are for atoms at rest. Vzz is the tensor's principal value of largest size. A coupling is the size of eQVzz/h, for the isotope's tabulated quadrupole moment Q (Stone, IAEA, INDC(NDS)-0833, 2021). A site's number counts its element's sites in the structure's order.", "The remaining notes are on the crystal's structure and ground state.", "In a wide-gap oxide of Ti, V, Nb, Ta, Mo or W, the gap in r²SCAN is typically 0 to 15% below the measured edge of absorption, by our tests."], "values": {"sites": {"Cs": {"Vzz_1e21_V_per_m2": -11.5, "asymmetry": 0.03, "isotope": "133Cs", "quadrupole_coupling_size_MHz": 0.952, "highest_NQR_line_MHz": 0.204}, "Rb": {"Vzz_1e21_V_per_m2": -6.76, "asymmetry": 0.62, "isotope": "87Rb", "quadrupole_coupling_size_MHz": 21.8, "highest_NQR_line_MHz": 11.6}, "Ti": {"Vzz_1e21_V_per_m2": 3.21, "asymmetry": 0.21, "Vzz_axis": "at 90° to its shortest bond (to O)", "isotope": "49Ti", "quadrupole_coupling_size_MHz": 19.2, "highest_NQR_line_MHz": 4.09}, "O1": {"Vzz_1e21_V_per_m2": 1.56, "asymmetry": 0.54, "isotope": "17O", "quadrupole_coupling_size_MHz": 0.968, "highest_NQR_line_MHz": 0.276}, "O2": {"Vzz_1e21_V_per_m2": 1.09, "asymmetry": 0.38, "isotope": "17O", "quadrupole_coupling_size_MHz": 0.676, "highest_NQR_line_MHz": 0.197}}}, "structure": {"cell": {"a": 6.567, "b": 12.661, "c": 5.633, "beta": 98.13}, "sites": [["Cs", "4e", 0, 0.2451, 0.25], ["Rb", "4e", 0, 0.588, 0.25], ["Ti", "4e", 0, 0.9557, 0.25], ["O", "4e", 0, 0.8154, 0.25], ["O", "8f", 0.1857, 0.023, 0.494]], "relaxed_in": "r²SCAN", "starting_structure": "a calculated one from the Alexandria database"}, "ground_state": {"method": "r²SCAN", "program": "dft", "energy_above_hull_meV_per_atom": 43, "magnetic_order": "none"}, "run_times": {"this_property": ["r²SCAN single point with electric field gradients (12 atoms, 160 k-points): 10 s on 4 vCPUs (AMD EPYC)."]}}